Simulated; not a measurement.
{"formula": "CsLiCl2F8", "space_group": "C2/m", "property": "spin–orbit splittings at the band edges", "method": {"name": "r²SCAN with spin–orbit coupling", "program": "dft", "known_error": "In our tests on 11 semiconductors with no atom heavier than tellurium, r²SCAN's split-off energies were typically 5% under the measured ones (in Carrier and Wei, arXiv:cond-mat/0403409), while its gaps are usually too narrow, and its spin splittings have had only one test against measurement (Sakano et al., arXiv:1205.3005)."}, "notes": ["The bands, and so the gap, were made self-consistent with spin–orbit coupling, with no atom moved.", "The crystal has an inversion, which with time reversal keeps every level twofold, so no band's spins are split.", "Coordinates of k are in the reciprocal axes of the conventional cell.", "The remaining notes are on the crystal's structure and ground state.", "The gap of a halide in r²SCAN is typically 25 to 35% too narrow, by our tests."], "values": {"r²SCAN_gap_without_the_coupling_eV": 3.73, "r²SCAN_gap_with_the_coupling_eV": 3.72, "valence_top_at": "zone-boundary point k = (0, 0, 0.5)", "conduction_bottom_at": "near k = (0.07, 0.5, 0.44)", "valence_spin_splitting_meV": 0, "valence_spin_splitting_coefficient_α_eV_Å": 0, "conduction_spin_splitting_meV": 0, "conduction_spin_splitting_coefficient_α_eV_Å": 0}, "structure": {"cell": {"a": 7.177, "b": 6.223, "c": 8.837, "beta": 93.64}, "sites": [["Cs", "2a", 0, 0, 0], ["Li", "2c", 0, 0, 0.5], ["Cl", "4i", 0.445, 0, 0.694], ["F", "4i", 0.2733, 0, 0.5371], ["F", "4i", 0.3899, 0, 0.1401], ["F", "8j", 0.0505, 0.208, 0.3106]], "relaxed_in": "r²SCAN", "starting_structure": "a calculated one from the Alexandria database"}, "ground_state": {"method": "r²SCAN", "program": "dft", "energy_above_hull_meV_per_atom": 44, "magnetic_order": "none"}, "notes_on_the_results": {"notes": ["Without the coupling, neither edge is a threefold level that lies clear of the other bands, so no split-off energy is given."]}, "run_times": {"this_property": ["r²SCAN+SOC single point with band energies (12 atoms, 48 k-points, with a search for the band edges over many further k-points): 11 s on 16 vCPUs (Intel Xeon)."]}}